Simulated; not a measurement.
{"defect": "one of the stack's own Si–Si bonds", "passivant": "2 H", "place": "0.1 Å into the amorphous Si₄O₅N₂ from interface 2, Si(001) under Si₄O₅N₂", "stack": "Si₄O₅N₂ on Si(001)", "series": ["the passivants of one bond (at Si6–Si156, one of the stack's own Si–Si bonds) in a stack of Si₄O₅N₂ on Si(001), by the passivant"], "model": "The clean cell has 236 atoms and is 11.5 × 11.5 Å in the plane. It repeats 18 Å of Si and 11 Å of amorphous Si₄O₅N₂, with no vacuum. In the plane the Si has r²SCAN's lattice constant (a = 5.444 Å). The film is one small, fully bonded network of about 2.4 g/cm³, which stands in for the glass. The channel's atoms with one, two and three bonds to O or N number 4, 4 and 1 at interface 1, and 4, 5 and 3 at interface 2. The cell is one of 48 networks that were annealed by switching bonds under a model of springs, with six H atoms on chosen sorts of site. The learned potential PET-MAD relaxed the lowest, and r²SCAN chose among eight for a low energy, a clean gap, a small field in the channel and a usual density. The cell was aged until 47 anneals and pushes with PET-MAD proposed nothing that r²SCAN put 0.01 eV lower. r²SCAN then relaxed its atoms and its period. A real interface has many local structures, and this is only one.", "method": "Plane-wave PAW DFT in our DFT code, with waves that fade out about a cutoff of 510 eV and end at 561, the one k-point (¼, ¼, ¼) and 0.01 eV of Gaussian smearing. The meta-GGA r²SCAN and the screened hybrid HSE06 each relaxed all the atoms, at a fixed lattice. The learned potential PET-MAD, which knows no charge, relaxed 44 starts of the bare defect and 54 with the passivant, and proposed their forms. Rough neutral single points, and then the relaxed states' orbitals, suggested which charges could be stable with the Fermi level between about -1.6 and 2.7 eV on HSE06's scale below. No charge past ±4 was tried, nor past ±2 in a cell that differs from the clean one only by an O atom or an added H. r²SCAN relaxed the likeliest forms, and any that were built by rule, with the charge +2, +1, 0, −1 or −2 when bare and +2, +1 or 0 with the passivant. In each charge that the bare defect or the passivated one held, it also relaxed any new form among the lowest two that another learned potential found from those forms and 32 or more distortions. For the bare and the passivated defect that search had two rounds, whose starts and forms are counted together, repeats included. The second had more and other distortions, and handed up to twice as many forms to r²SCAN. HSE06 relaxed the lowest of them, and further starts. Each charge's lowest state was then solved again with a free spin and a search for lower electronic states. A charge counts only if it stays at the defect, and its periodic images are removed by this study's own solution of Komsa and Pasquarello's model for layered dielectrics. The single points are only of the charges that HSE06 holds. So small a cell can't show a shallow level. A layer's band edges are calculated apart, in the same functional on a k-mesh, and lined up by the potential at its inner atoms. They are the bulk material's, and lack a thin layer's confinement, though a monolayer's are those of the lone sheet. A crystal's have r²SCAN's shift from spin–orbit coupling, which nothing else has, and a glass's lie in the tails of its bands. No energy has vibrations or temperature.", "known_errors": "Against 10 measured activation energies of H₂'s reaction with dangling bonds and of the H's loss, with zero-point terms, HSE06 was 0.35 eV off on average (16% of their size). That missed our marks, but beat predicting no change between like cases. The others' mean misses were: HISS 0.36 eV (17%), r²SCAN 0.39 eV (18%). At the Si and Ge of a channel, its barriers counted from H₂ in the gas were on average 0.33 eV too low (21%), and its energies to free an H atom 0.48 eV too high (18%). Some of the measured barriers count from H₂ dissolved in the oxide, which could move that first error by 0.1 eV (6%) either way. Those are all in Si, SiGe, SiC or SiO₂, and no other material's, passivant's or step's energy was checked. r²SCAN's anharmonic X–H stretches were on average 2.6% from 12 measured ones, some of them on free surfaces. That failed our check, as it did no better between like cases than predicting no change. Against 10 measured levels of dangling bonds at Si and SiC under SiO₂, HSE06 was 0.58 eV off on average (28% of the gap). That failed our check, as it did no better between like cases than predicting no change. On Si its +1/0 levels were on average 0.31 eV too low (28%), and its 0/−1 levels 0.13 eV too high (12%). On SiC those of a C adatom over a second-layer C, which may not be the measured centre, were 2.01 eV too high (62%). Against 46 measured levels of main-group defects in bulk crystals, placed in the middle of such stacks' channels, HSE06 gave a value for 43, and was 0.13 eV off on average (7% of the gap). That missed our marks, but beat predicting no change between like cases. Against 24 measured levels of transition metals placed likewise, HSE06 was 0.18 eV off on average (13% of the gap). That passed our check. Against 9 measured levels in insulators, which are less surely assigned, HSE06 gave a value for 7, and was 0.54 eV off on average (8% of the insulator's calculated gap), mostly too low. That missed our marks, but beat predicting no change between like cases. Against 36 measured valence offsets at insulators, HSE06 was 0.73 eV off on average (36% of their size), mostly too low. That missed our marks, but beat predicting no change between like cases. HSE06's isotropic hyperfine couplings were a median of 22% from 9 measured ones. That missed our marks, but beat predicting no change between like cases. A 4×4 k-mesh moved r²SCAN's formation energies of seven defects by up to 0.03 eV (about 1%) in a stack on Si that is 12 Å wide, and a Si vacancy's by 0.18 eV (about 5%) in one of 11 Å. The search for forms had one round unless the method says two, and it can miss a lower one, above all in a glass. After one round, a harder search put some charge over 0.1 eV lower in r²SCAN in 18 of 70 random defects, by 0.55 eV on average (19% of those formation energies) and up to 1.3. After two, a third round did so in 8 of 50 others, by 0.47 eV on average (23% of those formation energies) and up to 1.0. A state with fewer than two unpaired electrons had our DFT code's light search for lower electronic states, and its standard one lowered none of 180 such states. In 139 defects, VASP's r²SCAN levels on the same structures differed by 0.02 eV on average (0.8% of the first layer's HSE06 gap). In 73 cases drawn at random, a wider search from another seed found a passivated form over 0.1 eV lower in r²SCAN for 21, by up to 3.44 eV (74% of its binding energy). In 69 cases, VASP's r²SCAN binding energy on the same structures differed by 0.03 eV on average (0.5%).", "notes": ["In HSE06's charge +2 the passivant has left the defect's own atoms, and bonds to Si14, Si15 and N130.", "In HSE06's charge +1 the passivant has left the defect's own atoms, and bonds to Si14 and N130.", "In HSE06's charge +2 and +1 the named bond is still whole, and another has broken.", "The lone interstitial: In HSE06's charge +1 it brings the new bonds Si75–H237 and Si84–H237. In HSE06's charge −1 it brings the new bond Si75–H237.", "Bare: In r²SCAN charge 0 lies 0.10 eV lower, by its relaxation alone, once the clean stack itself has rebonded, which isn't counted here.", "Bare: None of the other charges that were tried gave HSE06 a deep level in that range. This cell can't show a shallow level.", "Bare: The defect may have further levels in its own layer's wider gap, since a charge whose orbital lies in the bands of Si can't be kept on it here.", "With the passivant: The defect may have further levels in its own layer's wider gap, since a charge whose orbital lies in the bands of Si can't be kept on it here.", "With the passivant: At a level outside the gap of Si, one of the two charges would in time give its carrier to those bands. It stays at the defect here, since this thin cell's gap is wider or its own atoms hold it.", "The interstitial H that some binding energies count from isn't at the named place in every charge. In HSE06 its charge −1 lies 7.4 Å into the Si."], "conventions": "Edges, levels and orbitals count from each functional's own valence edge of Si, where that layer comes nearest to the bare defect, though a lone interstitial inside that layer counts from the edge at its own place. A built-in field makes that edge vary with depth, which moves any energy that changes the charge. A binding energy is what it takes to remove the passivant, and a reaction energy is negative where passivation gives energy off. An energy at an edge or at mid-gap has the Fermi level there in Si, and each defect in its lowest held charge. Atoms keep their numbers in the clean stack, added ones follow those, and z runs across the layers. Each near atom is at its periodic image nearest the defect, so a bond may cross the cell's edge. An IAO charge is an atom's charge in our DFT code's intrinsic atomic orbitals.", "band_edges_eV": {"HSE06": {"Si": {"valence": 0.0, "conduction": 1.13}, "amorphous Si₄O₅N₂": {"valence": -2.21, "conduction": 3.79}}, "HISS": {"Si": {"valence": 0.0, "conduction": 1.41}, "amorphous Si₄O₅N₂": {"valence": -2.55, "conduction": 4.31}}, "TASK": {"Si": {"valence": 0.0, "conduction": 1.0}, "amorphous Si₄O₅N₂": {"valence": -2.14, "conduction": 4.48}}, "r²SCAN": {"Si": {"valence": 0.0, "conduction": 0.76}, "amorphous Si₄O₅N₂": {"valence": -1.81, "conduction": 3.23}}, "G₀W₀ from HSE06, in the bulk crystal, on HSE06's scale, with no like correction to the defect's levels": {"known_error": "G₀W₀'s edges aren't shown to be better than the hybrids'. It has no vertex terms or vibrations, its gap of Si is 1.41 eV, or 26% over the 1.12 measured at room temperature, and a start from r²SCAN made seven crystals' gaps 6 to 15% narrower.", "Si": {"valence": -0.55, "conduction": 0.86}}}, "binding_energy_eV": {"against 2 free H atoms": {"with both in charge 0": {"HSE06": 3.92, "HISS": 4.0, "r²SCAN": 4.14}, "at the valence edge": {"HSE06": 3.92, "HISS": 4.0, "r²SCAN": 4.14}, "at mid-gap": {"HSE06": 3.92, "HISS": 4.0, "r²SCAN": 4.14}, "at the conduction edge": {"HSE06": 3.92, "HISS": 4.0, "r²SCAN": 4.14}}, "against 2 separate atoms of interstitial H, as found at one place 5.5 Å into the Si": {"at the valence edge, where HSE06 gives that the charge +1": {"HSE06": 0.81, "r²SCAN": 1.29}, "at mid-gap, where HSE06 gives that the charge +1": {"HSE06": 1.94, "r²SCAN": 2.05}, "at the conduction edge, where HSE06 gives that the charge −1": {"HSE06": 1.89, "r²SCAN": 2.19}}}, "reaction_energy_at_mid-gap_eV": {"exchanging atoms with H₂ molecules": {"HSE06": 0.61, "HISS": 0.52, "r²SCAN": 0.53}}, "effect on the gap of Si": {"bare, it is neutral across the gap; with the passivant, it is neutral across the gap": ["HSE06", "HISS", "TASK", "r²SCAN"]}, "lowest_held_charges_as_the_Fermi_level_rises_through_that_gap": {"bare": {"HSE06": ["0"], "HISS": ["0"], "TASK": ["0"], "r²SCAN": ["0"]}, "passivated": {"HSE06": ["0"], "HISS": ["0"], "TASK": ["0"], "r²SCAN": ["0"]}}, "charge_transition_levels_eV": {"bare": "No deep level was found.", "passivated": {"+2/+1, which are never the lowest together in HSE06": {"HSE06": 0.46, "HISS": 0.63, "TASK": 0.21, "r²SCAN": 0.21}, "+2/0": {"HSE06": -0.15, "HISS": -0.04, "TASK": -0.58, "r²SCAN": -0.46}, "+1/0, which are never the lowest together in HSE06": {"HSE06": -0.76, "HISS": -0.7, "TASK": -1.38, "r²SCAN": -1.13}}}, "agreement_of_the_functionals": {"spread_of_the_binding_energy_at_mid-gap": "0.22 eV, or 6% of HSE06's binding energy", "all_give_the_reaction_with_the_elements_one_sign": true}, "bare_at_mid-gap_in_HSE06": [{"charge": "0", "net_spin_moment_mu_B": 0, "atoms": [{"atom": "Si6", "bonds_angstrom": {"N142": 1.762, "Si156": 2.267, "Si15": 2.268, "Si14": 2.316}, "bond_angles_degrees": [95.4, 106.4, 109.7, 111.0, 111.0, 122.0], "iao_charge": 0.31, "iao_charge_in_the_clean_stack": 0.31}, {"atom": "Si156", "bonds_angstrom": {"O193": 1.614, "O220": 1.633, "N130": 1.757, "Si6": 2.267}, "bond_angles_degrees": [98.6, 104.7, 107.6, 110.8, 117.3, 118.1], "iao_charge": 1.38, "iao_charge_in_the_clean_stack": 1.38}], "distances_across_the_defect_angstrom": {"Si6–Si156": 2.27}, "largest_move_of_a_host_atom_angstrom": {"within 5 Å": 0.01, "beyond": 0.01}, "included_correction_for_periodic_images_eV": 0.0}], "passivated_in_HSE06": [{"charge": "+2", "net_spin_moment_mu_B": 0, "atoms": [{"atom": "H237", "bonds_angstrom": {"Si15": 1.619, "Si14": 1.628}, "bond_angles_degrees": [172.5], "iao_charge": -0.15}, {"atom": "H238", "bonds_angstrom": {"N130": 1.027}, "iao_charge": 0.34}, {"atom": "Si6", "bonds_angstrom": {"N142": 1.77, "Si156": 2.264, "Si15": 2.281, "Si5": 2.352}, "bond_angles_degrees": [97.4, 97.5, 109.4, 109.5, 119.6, 123.2], "iao_charge": 0.27, "iao_charge_in_the_clean_stack": 0.31}, {"atom": "Si156", "bonds_angstrom": {"O193": 1.6, "O220": 1.613, "N130": 1.9, "Si6": 2.264}, "bond_angles_degrees": [100.9, 103.8, 108.7, 113.1, 113.9, 115.1], "iao_charge": 1.37, "iao_charge_in_the_clean_stack": 1.38}, {"atom": "Si5", "bonds_angstrom": {"O230": 1.658, "N137": 1.747, "Si6": 2.352, "Si12": 2.564}, "bond_angles_degrees": [103.7, 106.3, 107.2, 108.2, 110.4, 120.8], "iao_charge": 0.88, "iao_charge_in_the_clean_stack": 0.91}, {"atom": "Si15", "bonds_angstrom": {"H237": 1.619, "Si6": 2.281, "Si25": 2.321, "Si27": 2.344}, "bond_angles_degrees": [89.1, 100.9, 103.6, 103.7, 123.1, 127.3], "iao_charge": 0.16, "iao_charge_in_the_clean_stack": -0.15}, {"atom": "Si14", "bonds_angstrom": {"H237": 1.628, "O121": 1.645, "Si23": 2.315, "Si26": 2.335}, "bond_angles_degrees": [91.4, 96.8, 105.1, 110.4, 118.8, 125.5], "iao_charge": 0.78, "iao_charge_in_the_clean_stack": 0.51}], "distances_across_the_defect_angstrom": {"Si6–Si156": 2.26}, "new_bonds_angstrom": {"Si5–Si6": 2.35, "Si14–H237": 1.63, "Si15–H237": 1.62, "N130–H238": 1.03}, "broken_bonds_angstrom": {"Si5–Si15": 3.48, "Si6–Si14": 3.99}, "largest_move_of_a_host_atom_angstrom": {"within 5 Å": 1.18, "beyond": 0.28}, "included_correction_for_periodic_images_eV": 0.35}, {"charge": "+1", "net_spin_moment_mu_B": 1, "atoms": [{"atom": "H237", "bonds_angstrom": {"Si14": 1.494}, "iao_charge": -0.14}, {"atom": "H238", "bonds_angstrom": {"N130": 1.026}, "iao_charge": 0.34}, {"atom": "Si6", "bonds_angstrom": {"N142": 1.779, "Si156": 2.265, "Si15": 2.291, "Si5": 2.332}, "bond_angles_degrees": [83.9, 96.6, 109.0, 113.2, 122.4, 131.6], "iao_charge": 0.25, "iao_charge_in_the_clean_stack": 0.31}, {"atom": "Si156", "bonds_angstrom": {"O193": 1.598, "O220": 1.617, "N130": 1.915, "Si6": 2.265}, "bond_angles_degrees": [101.0, 102.4, 109.4, 112.7, 114.8, 115.0], "iao_charge": 1.36, "iao_charge_in_the_clean_stack": 1.38}, {"atom": "Si15", "bonds_angstrom": {"Si6": 2.291, "Si25": 2.304, "Si27": 2.32}, "bond_angles_degrees": [102.4, 123.9, 128.2], "iao_charge": -0.04, "iao_charge_in_the_clean_stack": -0.15}, {"atom": "Si5", "bonds_angstrom": {"O230": 1.661, "N137": 1.754, "Si6": 2.332, "Si12": 2.528}, "bond_angles_degrees": [106.3, 107.3, 107.6, 108.5, 111.4, 115.7], "iao_charge": 0.89, "iao_charge_in_the_clean_stack": 0.91}, {"atom": "Si14", "bonds_angstrom": {"H237": 1.494, "O121": 1.655, "Si23": 2.328, "Si26": 2.345}, "bond_angles_degrees": [101.0, 104.4, 105.9, 109.2, 111.4, 122.9], "iao_charge": 0.66, "iao_charge_in_the_clean_stack": 0.51}], "distances_across_the_defect_angstrom": {"Si6–Si156": 2.26}, "new_bonds_angstrom": {"Si5–Si6": 2.33, "Si14–H237": 1.49, "N130–H238": 1.03}, "broken_bonds_angstrom": {"Si5–Si15": 3.09, "Si6–Si14": 3.76}, "largest_move_of_a_host_atom_angstrom": {"within 5 Å": 1.18, "beyond": 0.29}, "hirshfeld_spins": {"Si15": 0.38, "Si12": 0.1, "Si5": 0.07}, "hyperfine_couplings_MHz": [{"atom": "Si15", "isotope": "Si-29", "isotropic": -126.8, "principal_values": [-239.6, -71.6, -69.3]}, {"atom": "Si5", "isotope": "Si-29", "isotropic": -109.1, "principal_values": [-116.5, -106.2, -104.8]}, {"atom": "Si6", "isotope": "Si-29", "isotropic": -40.1, "principal_values": [-42.7, -39.6, -38.0]}, {"atom": "Si12", "isotope": "Si-29", "isotropic": -19.8, "principal_values": [-28.5, -17.7, -13.2]}], "localised_orbitals": [{"eV": 0.86, "spin": "down", "filling": 0.0, "share_on_the_near_atoms": 0.47, "largest_shares": {"Si15": 0.29, "Si12": 0.1, "Si5": 0.06, "Si27": 0.04}}], "included_correction_for_periodic_images_eV": 0.12}, {"charge": "0", "net_spin_moment_mu_B": 0, "atoms": [{"atom": "H237", "bonds_angstrom": {"Si6": 1.443}, "iao_charge": -0.1}, {"atom": "H238", "bonds_angstrom": {"Si156": 1.456}, "iao_charge": -0.16}, {"atom": "Si6", "bonds_angstrom": {"H237": 1.443, "N142": 1.749, "Si15": 2.26, "Si14": 2.281}, "bond_angles_degrees": [94.7, 106.3, 108.0, 109.6, 115.6, 119.5], "iao_charge": 0.53, "iao_charge_in_the_clean_stack": 0.31}, {"atom": "Si156", "bonds_angstrom": {"H238": 1.456, "O220": 1.624, "O193": 1.636, "N130": 1.762}, "bond_angles_degrees": [105.7, 107.0, 108.1, 108.5, 111.2, 116.0], "iao_charge": 1.44, "iao_charge_in_the_clean_stack": 1.38}], "distances_across_the_defect_angstrom": {"Si6–Si156": 3.46}, "new_bonds_angstrom": {"Si6–H237": 1.44, "Si156–H238": 1.46}, "broken_bonds_angstrom": {"Si6–Si156": 3.46}, "largest_move_of_a_host_atom_angstrom": {"within 5 Å": 1.1, "beyond": 0.1}, "included_correction_for_periodic_images_eV": 0.0, "near_atoms_angstrom": {"Si156": [0.49, -0.1, -0.92], "H237": [-0.27, 0.25, 1.17], "O193": [1.46, 0.46, 0.26], "O220": [0.11, -1.62, -0.49], "N130": [-0.96, 0.85, -1.25], "Si6": [-1.49, 0.04, 1.91], "H238": [1.27, -0.19, -2.15], "Si181": [-2.63, 0.45, -0.92], "N142": [-2.83, 0.18, 0.8], "Si7": [2.61, 0.43, 1.43], "Si153": [-0.43, 2.39, -1.81], "Si177": [-0.28, -2.99, -1.25], "O221": [0.15, 3.22, -0.53], "O121": [-1.54, 2.66, 1.63], "N145": [0.94, 2.24, -2.83], "Si15": [-1.2, -1.89, 3.06], "O198": [-1.25, -2.63, -2.52], "Si14": [-1.29, 1.95, 3.13], "H146": [0.91, 1.65, -3.64], "O236": [3.07, -1.95, -2.3], "Si1": [-4.4, 0.21, 1.56], "Si152": [4.33, -1.17, -2.96], "Si25": [-2.99, -1.61, 4.56]}}], "hydrogen's_vibrations_in_r²SCAN": {"charge": "0", "stretches_with_only_that_bond's_atoms_moving_per_cm": [{"bond": "Si156–H238", "length_angstrom": 1.456, "with_H": {"harmonic": 2358, "anharmonic_fundamental": 2292}, "with_D": {"harmonic": 1696, "anharmonic_fundamental": 1662}}], "harmonic_modes_of_its_H_with_all_other_atoms_held_per_cm": [585, 764, 812, 940, 2322, 2459], "their_zero_point_energy_eV": {"H": 0.489, "D": 0.346}}, "higher_forms_with_the_passivant": {"charge +2": {"r²SCAN": [{"eV_higher": 0.04, "net_spin_moment_mu_B": 0, "new_bonds_angstrom": {"Si6–H237": 1.55, "Si14–O120": 2.0, "Si14–H237": 1.75, "N130–H238": 1.03}, "broken_bonds_angstrom": {"Si6–Si14": 3.09}}, {"eV_higher": 0.15, "net_spin_moment_mu_B": 0, "new_bonds_angstrom": {"N130–H237": 1.03, "N142–H238": 1.03}}, {"eV_higher": 0.32, "net_spin_moment_mu_B": 0, "new_bonds_angstrom": {"Si5–Si6": 2.39, "Si14–Si15": 2.4, "O121–H237": 1.0, "N130–H238": 1.03}, "broken_bonds_angstrom": {"Si5–Si15": 3.75, "Si6–Si14": 3.63}}, {"eV_higher": 0.39, "net_spin_moment_mu_B": 0, "new_bonds_angstrom": {"Si6–O121": 1.83, "Si6–H237": 1.49, "Si14–O120": 1.78, "Si156–H238": 1.45}, "broken_bonds_angstrom": {"Si6–Si14": 2.92, "Si6–Si156": 3.49}}, {"eV_higher": 0.82, "net_spin_moment_mu_B": 0, "new_bonds_angstrom": {"Si6–H237": 1.45, "Si14–O120": 1.83, "Si156–H238": 1.45}, "broken_bonds_angstrom": {"Si6–Si14": 3.34, "Si6–Si156": 3.28}}, {"eV_higher": 1.06, "net_spin_moment_mu_B": 0, "new_bonds_angstrom": {"N137–H238": 1.03, "O220–H237": 0.99}}, {"eV_higher": 1.72, "net_spin_moment_mu_B": 0, "new_bonds_angstrom": {"O193–H237": 1.0, "O220–H238": 1.0}}]}, "charge 0": {"r²SCAN": [{"eV_higher": 0.17, "net_spin_moment_mu_B": 0, "new_bonds_angstrom": {"Si6–H238": 1.52, "Si156–H237": 1.45}, "broken_bonds_angstrom": {"Si6–Si156": 3.63}}, {"eV_higher": 0.77, "net_spin_moment_mu_B": 0, "new_bonds_angstrom": {"Si7–H237": 1.59, "N145–H238": 1.03}}, {"eV_higher": 1.03, "net_spin_moment_mu_B": 0, "new_bonds_angstrom": {"N142–H237": 1.04, "Si156–H238": 1.47}}, {"eV_higher": 1.34, "net_spin_moment_mu_B": 0, "new_bonds_angstrom": {"Si5–Si6": 2.34, "Si14–H237": 1.49, "N130–H238": 1.03}, "broken_bonds_angstrom": {"Si5–Si15": 2.99, "Si6–Si14": 3.74}}]}}, "run_times": ["r²SCAN relaxation in our DFT code, 69 runs (236 to 238 atoms): 56 to 641 s each on 16 vCPUs (AMD EPYC, AMD EPYC 9755, AMD EPYC 9R45, Intel Xeon, Intel Xeon 6975P-C).", "search of the defect's forms with the learned potential PET-MAD, 6 runs (236 to 238 atoms): 250 to 515 s each on 16 vCPUs (AMD EPYC, Intel Xeon).", "r²SCAN single point with a search for lower states in our DFT code, 9 runs (236 to 238 atoms): 93 to 449 s each on 16 vCPUs (AMD EPYC, Intel Xeon).", "r²SCAN rough single points on the proposed forms in our DFT code, 13 runs (236 to 238 atoms): 59 to 356 s each on 16 vCPUs (AMD EPYC, Intel Xeon, Intel Xeon 6975P-C).", "relaxations with a learned potential, and not DFT, 17 runs (236 to 238 atoms): 5 to 15 s each on one shared H100.", "HSE06 relaxation in our DFT code, 7 runs (236 to 237 atoms): 244 to 1,183 s each on 16 vCPUs (AMD EPYC, Intel Xeon).", "HSE06 single point with a search for lower states in our DFT code (236 atoms): 29 s on one H200.", "HSE06 single point with a search for lower states in our DFT code, 4 runs (236 to 237 atoms): 713 to 1,080 s each on 32 vCPUs (Intel Xeon).", "HISS single point with a search for lower states in our DFT code, 2 runs (236 atoms): 44 to 48 s each on one H200.", "TASK single point with a search for lower states in our DFT code, 2 runs (236 atoms): 90 s each on 16 vCPUs (AMD EPYC).", "r²SCAN relaxation in our DFT code, 9 runs (236 to 238 atoms): 12 to 23 s each on one H100.", "r²SCAN single point with a search for lower states in our DFT code, 2 runs (238 atoms): 11 to 12 s each on one H100.", "HSE06 relaxation in our DFT code, 4 runs (238 atoms): 16 to 35 s each on one H100.", "HSE06 single point with a search for lower states in our DFT code, 3 runs (238 atoms): 32 to 40 s each on one H100.", "HISS single point with a search for lower states in our DFT code, 3 runs (238 atoms): 45 to 86 s each on one H100.", "TASK single point with a search for lower states in our DFT code, 3 runs (238 atoms): 12 to 21 s each on one H100.", "r²SCAN displacements of hydrogen in our DFT code (238 atoms): 556 s on 16 vCPUs (Intel Xeon)."]}